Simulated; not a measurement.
{"material": "MgAl₂Se₄ on WSi₂N₄", "family": "stacked monolayers of unlike semiconductors", "design": {"first": "WSi2N4", "second": "MgAl2Se4"}, "what": "The band offsets of one monolayer on another. The barrier for an electron is the second sheet's conduction edge less the first's, and for a hole the first's valence edge less the second's. Where a sheet's two faces are of different elements, the one named last faces the other sheet. A polar sheet's free structure may be given either way up. No sheet's stability was tested. Structures are Cartesian, in Å.", "method": "The programs are VASP 6.6.1 (our patched build r9) and our DFT code, both without spin polarisation. Each free sheet is relaxed in r²SCAN+rVV10 in VASP, within its structure type, after a rough relaxation in PBEsol. Its band edges against the vacuum are from HSE06 in VASP, plus a shift by spin–orbit coupling. Its r²SCAN edges, which are given for comparison, are also VASP's, without the coupling. For WSi₂N₄, the spin–orbit shift is from r²SCAN in VASP. For MgAl₂Se₄, the spin–orbit shift is from r²SCAN in VASP. A slightly strained common cell gives the spacing, the binding and the dipole that joining makes, which is added to the offsets. The stack is relaxed in r²SCAN+rVV10 in VASP, with no dipole correction, and then in our DFT code, with a dipole correction, to forces of 0.03 eV/Å. Its binding and dipole are from single points in r²SCAN+rVV10 in our DFT code, with a dipole correction and without spin–orbit coupling. The common cell stands for a twisted or incommensurate stack, on which the spacing and binding depend. The sheets' mixing of states and screening of each other are left out, as are excitons, and an alloy is one ordered cell. The check against measurements used only VASP, with spin–orbit shifts from r²SCAN, so the steps in our DFT code are untested against measurement.", "check_against_measurements": {"summary": "No barrier for electrons was scored against a measurement in this family. Five between dichalcogenides of Mo, W or Pt were missed by 0.07 eV on average (Baranowski 2017, Li 2021, Catanzaro 2023, Zhao 2024, Zhang 2025). The one that was found for another sheet, from MoS₂ into BN, is converted from two measurements for holes that disagree (Xing 2020, Huberich 2026), and the calculation is 1.3 eV under their mean. The barrier for holes failed its check, mostly through doubtful measurements that it missed by up to 2.8 eV, as from WSe₂ into SnS₂ (Zribi 2019). It was 0.4 to 0.5 eV too small into BN from three dichalcogenides (Ulstrup 2019, Sushko 2020, Magorrian 2022), and 0.4 too large from MoSe₂ into PbI₂ (Xiao 2020). From WS₂ into GaS it is 0.97 eV, against 0.58 for stoichiometric GaS and 0.92 for a sulphur-poor film (Lu 2021). The least change below is a guess from those misses. No binding energy was checked.", "properties": {"barrier for electrons": {"bar": "unchecked", "least_change_taken_as_resolved": "0.6 eV"}}, "failed": {"barrier for holes": "an error in a change of 1.12 eV, against a bar of 0.35 and 1.07 for predicting no change, mostly through three doubtful measurements among nine"}}, "caution": "Some of these results are doubtful; see the notes after them.", "first": {"name": "WSi2N4", "formula": "WSi2N4", "structure_type": "seven planes, like MoSi₂N₄", "edges_against_the_facing_vacuum_eV": {"r2SCAN": {"valence": -5.199, "conduction": -2.913}, "HSE06": {"valence": -5.583, "conduction": -2.824}, "HSE06_with_spin_orbit_shift": {"valence": -5.598, "conduction": -2.868}}, "edges_in_this_cell's_zone": ["Γ", "K"], "gap_eV": 2.73, "least_direct_gap_eV": 2.76, "vacuum_rise_from_far_to_facing_side_eV": 0.0, "before_relaxing": {"symbols": ["N", "Si", "N", "W", "N", "Si", "N"], "cell": [[2.9484, 0.0, 0.0], [-1.4742, 2.553389, 0.0], [0.0, 0.0, 21.318539]], "positions": [[1.4742, 0.85113, 7.0], [0.0, 1.70226, 7.643982], [0.0, 1.70226, 9.463982], [0.0, 0.0, 10.659269], [0.0, 1.70226, 11.854557], [0.0, 1.70226, 13.674557], [1.4742, 0.85113, 14.318539]]}, "relaxed": {"symbols": ["N", "Si", "N", "W", "N", "Si", "N"], "cell": [[2.895136, 0.0, 0.0], [-1.447568, 2.507261, 0.0], [0.0, 0.0, 20.969224]], "positions": [[1.447568, 0.835754, 7.0], [0.0, 1.671507, 7.492922], [0.0, 1.671507, 9.227917], [0.0, -0.0, 10.484612], [0.0, 1.671507, 11.741307], [0.0, 1.671507, 13.476302], [1.447568, 0.835754, 13.969224]]}}, "second": {"name": "MgAl2Se4", "formula": "MgAl2Se4", "structure_type": "octahedra between two planes of tetrahedra", "edges_against_the_facing_vacuum_eV": {"r2SCAN": {"valence": -5.153, "conduction": -3.225}, "HSE06": {"valence": -5.462, "conduction": -3.23}, "HSE06_with_spin_orbit_shift": {"valence": -5.329, "conduction": -3.228}}, "edges_in_this_cell's_zone": ["Γ", "Γ"], "gap_eV": 2.101, "least_direct_gap_eV": 2.101, "vacuum_rise_from_far_to_facing_side_eV": 0.0, "before_relaxing": {"symbols": ["Mg", "Se", "Se", "Al", "Al", "Se", "Se"], "cell": [[3.92225, 0.0, 0.0], [-1.961125, 3.396768, 0.0], [0.0, 0.0, 23.64387]], "positions": [[0.0, 0.0, 11.821935], [1.961125, 1.132256, 13.259772], [-0.0, 2.264512, 10.384098], [1.961125, 1.132256, 15.570261], [-0.0, 2.264512, 8.073609], [0.0, 0.0, 16.64387], [0.0, 0.0, 7.0]]}, "relaxed": {"symbols": ["Mg", "Se", "Se", "Al", "Al", "Se", "Se"], "cell": [[3.870182, 0.0, 0.0], [-1.935091, 3.351676, 0.0], [0.0, 0.0, 23.573022]], "positions": [[0.0, 0.0, 11.786511], [1.935091, 1.117225, 13.23052], [0.0, 2.234451, 10.342501], [1.935091, 1.117225, 15.516418], [0.0, 2.234451, 8.056604], [0.0, 0.0, 16.573022], [0.0, 0.0, 7.0]]}}, "alignment": "type I, with both carriers lowest in MgAl₂Se₄", "barriers_from_first_into_second_eV": {"electron": -0.294, "hole": -0.336}, "stack": {"principal_strains": [[0.0053, 0.0053], [-0.0052, -0.0052]], "spacing_A": 3.453, "rigid_binding_meV_per_A2": 15.17, "rise_of_second_sheet_by_the_dipole_eV": 0.066, "before_relaxing": {"symbols": ["N", "Si", "N", "W", "N", "Si", "N", "N", "Si", "N", "W", "N", "Si", "N", "N", "Si", "N", "W", "N", "Si", "N", "N", "Si", "N", "W", "N", "Si", "N", "N", "Si", "N", "W", "N", "Si", "N", "N", "Si", "N", "W", "N", "Si", "N", "N", "Si", "N", "W", "N", "Si", "N", "Mg", "Se", "Se", "Al", "Al", "Se", "Se", "Mg", "Se", "Se", "Al", "Al", "Se", "Se", "Mg", "Se", "Se", "Al", "Al", "Se", "Se", "Mg", "Se", "Se", "Al", "Al", "Se", "Se"], "cell": [[7.700192, 0.0, 0.0], [3.850096, 6.668562, 0.0], [0.0, 0.0, 33.674246]], "positions": [[8.250205, 6.033461, 7.0], [7.700192, 4.445708, 7.492922], [7.700192, 4.445708, 9.227917], [9.350233, 4.763259, 10.484612], [7.700192, 4.445708, 11.741307], [7.700192, 4.445708, 13.476302], [8.250205, 6.033461, 13.969224], [6.05015, 4.128157, 7.0], [5.500137, 2.540405, 7.492922], [5.500137, 2.540405, 9.227917], [7.150178, 2.857955, 10.484612], [5.500137, 2.540405, 11.741307], [5.500137, 2.540405, 13.476302], [6.05015, 4.128157, 13.969224], [3.850096, 2.222854, 7.0], [3.300083, 0.635101, 7.492922], [3.300083, 0.635101, 9.227917], [4.950123, 0.952652, 10.484612], [3.300083, 0.635101, 11.741307], [3.300083, 0.635101, 13.476302], [3.850096, 2.222854, 13.969224], [1.650041, 0.317551, 7.0], [4.950123, 5.39836, 7.492922], [4.950123, 5.39836, 9.227917], [6.600164, 5.71591, 10.484612], [4.950123, 5.39836, 11.741307], [4.950123, 5.39836, 13.476302], [1.650041, 0.317551, 13.969224], [3.300082, 5.080809, 7.0], [2.750069, 3.493056, 7.492922], [2.750069, 3.493056, 9.227917], [4.40011, 3.810607, 10.484612], [2.750069, 3.493056, 11.741307], [2.750069, 3.493056, 13.476302], [3.300082, 5.080809, 13.969224], [8.800219, 3.175506, 7.0], [8.250206, 1.587753, 7.492922], [8.250206, 1.587753, 9.227917], [2.200055, 1.905303, 10.484612], [8.250206, 1.587753, 11.741307], [8.250206, 1.587753, 13.476302], [8.800219, 3.175506, 13.969224], [6.600164, 1.270202, 7.0], [9.900247, 6.351012, 7.492922], [9.900247, 6.351012, 9.227917], [0.0, 0.0, 10.484612], [9.900247, 6.351012, 11.741307], [9.900247, 6.351012, 13.476302], [6.600164, 1.270202, 13.969224], [2.235048, 3.504281, 21.887735], [2.235048, 1.281427, 20.443726], [4.160096, 2.392854, 23.331745], [2.235048, 1.281427, 18.157828], [4.160096, 2.392854, 25.617642], [2.235048, 3.504281, 17.101224], [2.235048, 3.504281, 26.674246], [6.085144, 3.504281, 21.887735], [6.085144, 1.281427, 20.443726], [8.010192, 2.392854, 23.331745], [6.085144, 1.281427, 18.157828], [8.010192, 2.392854, 25.617642], [6.085144, 3.504281, 17.101224], [6.085144, 3.504281, 26.674246], [0.31, 0.17, 21.887735], [4.160095, 4.615708, 20.443726], [6.085144, 5.727135, 23.331745], [4.160095, 4.615708, 18.157828], [6.085144, 5.727135, 25.617642], [0.31, 0.17, 17.101224], [0.31, 0.17, 26.674246], [4.160096, 0.17, 21.887735], [8.010191, 4.615708, 20.443726], [9.93524, 5.727135, 23.331745], [8.010191, 4.615708, 18.157828], [9.93524, 5.727135, 25.617642], [4.160096, 0.17, 17.101224], [4.160096, 0.17, 26.674246]]}, "relaxed": {"symbols": ["N", "Si", "N", "W", "N", "Si", "N", "N", "Si", "N", "W", "N", "Si", "N", "N", "Si", "N", "W", "N", "Si", "N", "N", "Si", "N", "W", "N", "Si", "N", "N", "Si", "N", "W", "N", "Si", "N", "N", "Si", "N", "W", "N", "Si", "N", "N", "Si", "N", "W", "N", "Si", "N", "Mg", "Se", "Se", "Al", "Al", "Se", "Se", "Mg", "Se", "Se", "Al", "Al", "Se", "Se", "Mg", "Se", "Se", "Al", "Al", "Se", "Se", "Mg", "Se", "Se", "Al", "Al", "Se", "Se"], "cell": [[7.700192, 0.0, 0.0], [3.850096, 6.668562, 0.0], [0.0, 0.0, 33.884091]], "positions": [[8.253703, 6.044736, 6.976747], [7.70379, 4.456846, 7.462694], [7.703897, 4.456784, 9.197764], [9.354357, 4.774201, 10.443647], [7.703988, 4.456222, 11.685136], [7.703196, 4.456266, 13.418057], [8.254976, 6.041053, 13.901728], [6.053692, 4.139192, 6.976695], [5.503637, 2.551556, 7.463172], [5.503203, 2.551504, 9.198499], [7.153382, 2.868708, 10.443191], [5.503287, 2.55064, 11.689802], [5.503439, 2.552495, 13.425304], [6.053727, 4.142379, 13.899577], [3.85362, 2.234036, 6.977], [3.303635, 0.646317, 7.463177], [3.303598, 0.646742, 9.198533], [4.953755, 0.963669, 10.443973], [3.304175, 0.64686, 11.689601], [3.305298, 0.645847, 13.425003], [3.854254, 2.233863, 13.914703], [1.653627, 0.328649, 6.976929], [4.953688, 5.409413, 7.462929], [4.953618, 5.409364, 9.198118], [6.603699, 5.727459, 10.443107], [4.952707, 5.411219, 11.688041], [4.953755, 5.4112, 13.422555], [1.655775, 0.329576, 13.909493], [3.303571, 5.091831, 6.977008], [2.753679, 3.50414, 7.463445], [2.753886, 3.503949, 9.198964], [4.403496, 3.82174, 10.444625], [2.753814, 3.504258, 11.691957], [2.752795, 3.503959, 13.428738], [3.304562, 5.092386, 13.912813], [8.803978, 3.186636, 6.976847], [8.253874, 1.598936, 7.463057], [8.25405, 1.59913, 9.198302], [2.203596, 1.91668, 10.444892], [8.252695, 1.598117, 11.689708], [8.252937, 1.598306, 13.425162], [8.800093, 3.18614, 13.907017], [6.603768, 1.281402, 6.97705], [9.903772, 6.362146, 7.46297], [9.903779, 6.362069, 9.198151], [0.003555, 0.011395, 10.442958], [9.905335, 6.362276, 11.689102], [9.904402, 6.361645, 13.424241], [6.602322, 1.281429, 13.913189], [2.228809, 3.485802, 22.153681], [2.226665, 1.263312, 20.710393], [4.153713, 2.373632, 23.597365], [2.225261, 1.264842, 18.426218], [4.153731, 2.373343, 25.881787], [2.234, 3.48768, 17.3576], [2.229047, 3.48453, 26.948358], [6.079862, 3.484349, 22.153527], [6.078658, 1.259895, 20.714801], [8.004704, 2.373744, 23.597913], [6.078398, 1.25829, 18.431135], [8.004086, 2.373674, 25.882344], [6.080913, 3.477191, 17.366056], [6.07886, 3.484825, 26.947568], [0.303586, 0.150091, 22.155983], [4.155111, 4.596566, 20.711036], [6.078849, 5.706852, 23.597357], [4.156562, 4.595816, 18.426911], [6.079317, 5.7076, 25.882128], [0.301218, 0.149741, 17.35912], [0.304061, 0.150451, 26.947203], [4.152122, 0.150295, 22.153822], [8.004706, 4.596554, 20.707653], [9.92792, 5.70774, 23.598146], [8.005842, 4.597021, 18.42302], [9.929028, 5.707095, 25.88248], [4.149708, 0.15567, 17.363606], [4.153999, 0.150558, 26.947689]]}}, "notes_on_the_results": {"warnings": ["One barrier is too near zero for this method to settle the type of alignment."]}, "run_times": ["relaxation in r²SCAN+rVV10, in our DFT code (77 atoms): 87 s on 8 vCPUs (AMD EPYC).", "single point in r²SCAN+rVV10, in our DFT code, 3 runs (28 to 77 atoms): 26 to 82 s each on 8 vCPUs (AMD EPYC, Intel Xeon)."]}